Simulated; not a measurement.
{"material": "amorphous Mg₀.₆P₀.₄O₁.₆ on Si", "family": "amorphous insulators on silicon, germanium and other cubic channels", "design": {"channel": "Si", "host": "Mg", "guest": "P", "share": 0.4, "nitrogen": 0}, "what": "one cell of amorphous Mg₀.₆P₀.₄O₁.₆", "formula": "Mg27O72P18", "method": "Quenched from the melt with the learned potential PET-MAD, which also gave the vibrations, and relaxed with its cell in r²SCAN (our DFT code). The gap with vibrations is from one snapshot, so its difference from the gap at rest is noisy. A gap is at Γ. It passes over one filled level for every 20 anions, and up to as many empty ones that are spread over fewer than ten atoms. The optical permittivity is from r²SCAN in VASP.", "check_against_measurements": {"summary": "This method failed its check, against internal photoemission from one group on 12 channels and photoemission from seven groups on silicon. Between channels, a change in the insulator's conduction edge over the channel's valence edge was 0.68 eV off (root mean square), where 0.5 was allowed and predicting no change gives 0.70. A change of insulator was 0.69 eV off for electrons, against 0.64, and 0.87 for holes, against 0.92. Without silica, both were about twice as far off as predicting no change. Against internal photoemission, the conduction edges of insulators other than silica lay 0.5 eV too low on silicon, on average, and 0.5 eV too high on germanium. Barriers for holes were 0.7 eV too high on average, and Al₂O₃'s and HfO₂'s on silicon 0.9 to 2.3 eV too high. Nine of the alloy channels weren't compared, SiGe among them. The channel's gap, which the barrier for electrons subtracts, is unchecked, as are the density, the permittivity and the bonds.", "properties": {}}, "caveats": ["By our own rule, a cell is partly crystallised if its cations' strongest Bragg peak is over half a perfect crystal's. Glassy ones have 0.15 to 0.4 of it, and some lie between.", "The hybrid's gaps of these glasses can miss those of real films by about 2 eV either way. Silica's is 9.9 eV against a measured 8.9 (Afanas'ev and Stesmans, 2000)."], "quench_ps": 13.8, "partly_crystallised": false, "density_g_cm3": 2.757, "optical_permittivity_zz": 2.432, "gap_ev": {"r2scan": 5.129, "hse06": 6.242, "dielectric_dependent_pbe0": 8.625, "dielectric_dependent_pbe0_with_vibrations": 8.287}, "cations": {"Mg": {"anions_around": 5.148, "median_bond_angstrom": 2.044}, "P": {"anions_around": 4.0, "median_bond_angstrom": 1.534}}, "largest_force_left_ev_angstrom": 0.046, "structure_from_learned_potential": {"lattice_angstrom": [[11.334, 0.0, 0.0], [0.0, 11.334, 0.0], [0.0, 0.0, 11.334]], "sites_fractional": [["O", 0.217, 0.3048, 0.2948], ["O", 0.8349, 0.0491, 0.9875], ["O", 0.9094, 0.3915, 0.6245], ["O", 0.2281, 0.0859, 0.3446], ["Mg", 0.9342, 0.8185, 0.376], ["O", 0.6216, 0.5997, 0.9805], ["O", 0.67, 0.3146, 0.6504], ["Mg", 0.2351, 0.6065, 0.8723], ["P", 0.8827, 0.1233, 0.8744], ["Mg", 0.3974, 0.1719, 0.0993], ["O", 0.2555, 0.7691, 0.8386], ["Mg", 0.3813, 0.0143, 0.3111], ["Mg", 0.8481, 0.9854, 0.6121], ["O", 0.3029, 0.9336, 0.9726], ["Mg", 0.2986, 0.8566, 0.6799], ["O", 0.0621, 0.3899, 0.7909], ["Mg", 0.4158, 0.3553, 0.9183], ["P", 0.6978, 0.4352, 0.2967], ["Mg", 0.753, 0.254, 0.518], ["Mg", 0.4519, 0.5382, 0.4199], ["O", 0.1226, 0.4172, 0.5757], ["O", 0.006, 0.6217, 0.563], ["O", 0.8879, 0.0375, 0.771], ["O", 0.4536, 0.192, 0.936], ["Mg", 0.6514, 0.0074, 0.4598], ["P", 0.004, 0.7459, 0.6218], ["O", 0.4808, 0.5137, 0.5875], ["O", 0.1353, 0.7854, 0.6016], ["O", 0.7019, 0.9477, 0.1203], ["O", 0.1011, 0.8366, 0.99], ["O", 0.2734, 0.013, 0.5825], ["Mg", 0.2478, 0.3726, 0.4462], ["O", 0.3066, 0.7824, 0.1416], ["P", 0.1787, 0.1778, 0.2573], ["P", 0.3818, 0.8709, 0.0777], ["O", 0.3813, 0.3547, 0.0993], ["P", 0.1944, 0.8711, 0.9042], ["Mg", 0.8073, 0.7117, 0.8058], ["O", 0.6666, 0.9455, 0.6289], ["O", 0.3408, 0.515, 0.9708], ["O", 0.0157, 0.9604, 0.3964], ["O", 0.82, 0.7213, 0.9732], ["O", 0.4528, 0.1385, 0.6431], ["O", 0.4558, 0.1739, 0.2721], ["O", 0.2734, 0.1504, 0.7537], ["Mg", 0.6539, 0.7825, 0.9888], ["P", 0.5264, 0.255, 0.3505], ["O", 0.2973, 0.8532, 0.375], ["O", 0.9554, 0.6053, 0.1402], ["O", 0.8826, 0.4611, 0.9065], ["O", 0.8813, 0.6435, 0.3536], ["O", 0.3914, 0.7726, 0.559], ["P", 0.415, 0.5129, 0.702], ["Mg", 0.9138, 0.5005, 0.4706], ["P", 0.3388, 0.4826, 0.105], ["O", 0.7947, 0.2247, 0.856], ["P", 0.7564, 0.0792, 0.1001], ["O", 0.492, 0.5813, 0.8], ["O", 0.5954, 0.4006, 0.8887], ["O", 0.8225, 0.1089, 0.2084], ["O", 0.0757, 0.5718, 0.9102], ["Mg", 0.9643, 0.761, 0.0519], ["Mg", 0.8071, 0.5611, 0.0457], ["O", 0.6166, 0.322, 0.2671], ["Mg", 0.2574, 0.6585, 0.2686], ["O", 0.2841, 0.2351, 0.5429], ["O", 0.7362, 0.8933, 0.3417], ["O", 0.4933, 0.9279, 0.4214], ["O", 0.7116, 0.5568, 0.7808], ["O", 0.2782, 0.5468, 0.4203], ["O", 0.404, 0.3848, 0.7426], ["O", 0.6829, 0.7475, 0.1759], ["O", 0.2946, 0.5741, 0.7041], ["O", 0.7563, 0.4652, 0.1826], ["Mg", 0.6255, 0.2013, 0.9013], ["Mg", 0.7804, 0.3818, 0.7612], ["Mg", 0.1704, 0.9556, 0.4475], ["P", 0.0372, 0.3511, 0.6572], ["O", 0.1611, 0.9555, 0.8067], ["O", 0.2172, 0.5094, 0.1574], ["Mg", 0.5088, 0.3029, 0.6075], ["P", 0.6025, 0.9293, 0.7493], ["O", 0.0153, 0.4792, 0.3146], ["Mg", 0.1869, 0.6, 0.5563], ["O", 0.4579, 0.3484, 0.4207], ["Mg", 0.094, 0.3822, 0.1863], ["O", 0.4663, 0.7125, 0.3618], ["O", 0.613, 0.0418, 0.8251], ["O", 0.613, 0.5322, 0.3369], ["Mg", 0.4279, 0.0731, 0.8195], ["P", 0.7542, 0.8546, 0.2154], ["O", 0.8859, 0.8412, 0.1939], ["Mg", 0.1078, 0.1171, 0.7829], ["O", 0.0437, 0.1904, 0.259], ["O", 0.0575, 0.3769, 0.0165], ["P", 0.3175, 0.1367, 0.6247], ["O", 0.4212, 0.5586, 0.1808], ["O", 0.4667, 0.9117, 0.7435], ["O", 0.4155, 0.9819, 0.1476], ["O", 0.8128, 0.0968, 0.4861], ["P", 0.4148, 0.8156, 0.4355], ["O", 0.0469, 0.2192, 0.6537], ["O", 0.0838, 0.6963, 0.2952], ["O", 0.7785, 0.3962, 0.3997], ["Mg", 0.5524, 0.6541, 0.2214], ["O", 0.489, 0.8162, 0.021], ["P", 0.985, 0.606, 0.2726], ["Mg", 0.9266, 0.0909, 0.3461], ["O", 0.5985, 0.1825, 0.4385], ["O", 0.9657, 0.7387, 0.7494], ["O", 0.6654, 0.8244, 0.8121], ["P", 0.6088, 0.5331, 0.8653], ["O", 0.2283, 0.1541, 0.1353], ["O", 0.9128, 0.8251, 0.5579], ["O", 0.6582, 0.1589, 0.0657], ["O", 0.004, 0.1638, 0.9072], ["P", 0.018, 0.4513, 0.9149]]}, "structure_after_r2scan": {"lattice_angstrom": [[11.366, 0.014, 0.232], [0.014, 11.332, 0.032], [0.232, 0.032, 11.066]], "sites_fractional": [["O", 0.1976, 0.3013, 0.2984], ["O", 0.8301, 0.0347, 0.9811], ["O", 0.909, 0.3811, 0.6162], ["O", 0.2109, 0.0838, 0.3512], ["Mg", 0.9245, 0.821, 0.3855], ["O", 0.6209, 0.6092, 0.9818], ["O", 0.6664, 0.2948, 0.6826], ["Mg", 0.2417, 0.598, 0.8722], ["P", 0.8885, 0.11, 0.8684], ["Mg", 0.4067, 0.1718, 0.1017], ["O", 0.2583, 0.7613, 0.8433], ["Mg", 0.3723, 0.0253, 0.3238], ["Mg", 0.8673, 0.9915, 0.5853], ["O", 0.3211, 0.9244, 0.9732], ["Mg", 0.3051, 0.857, 0.6806], ["O", 0.0487, 0.3602, 0.7878], ["Mg", 0.4243, 0.3554, 0.9209], ["P", 0.7009, 0.4423, 0.2918], ["Mg", 0.747, 0.2654, 0.5274], ["Mg", 0.4519, 0.5491, 0.4046], ["O", 0.1273, 0.4083, 0.5737], ["O", 0.0125, 0.6179, 0.5723], ["O", 0.8947, 0.0291, 0.7583], ["O", 0.4566, 0.192, 0.9311], ["Mg", 0.6415, 0.0149, 0.4667], ["P", 0.0055, 0.7448, 0.6272], ["O", 0.4903, 0.5086, 0.5748], ["O", 0.1283, 0.7996, 0.5921], ["O", 0.6941, 0.9472, 0.1261], ["O", 0.1073, 0.8494, 0.9972], ["O", 0.2708, 0.0202, 0.5835], ["Mg", 0.2609, 0.3726, 0.4375], ["O", 0.2924, 0.7847, 0.1493], ["P", 0.1701, 0.1739, 0.2566], ["P", 0.3812, 0.8671, 0.0928], ["O", 0.3832, 0.3542, 0.1063], ["P", 0.2072, 0.8693, 0.9091], ["Mg", 0.8114, 0.7197, 0.7988], ["O", 0.665, 0.9402, 0.6249], ["O", 0.3475, 0.5132, 0.9717], ["O", 0.9895, 0.9707, 0.4345], ["O", 0.8238, 0.7299, 0.9705], ["O", 0.4558, 0.1222, 0.654], ["O", 0.4669, 0.1722, 0.2751], ["O", 0.2689, 0.1662, 0.7527], ["Mg", 0.6604, 0.7915, 0.9913], ["P", 0.521, 0.2722, 0.3446], ["O", 0.2937, 0.8617, 0.3825], ["O", 0.9609, 0.6204, 0.1379], ["O", 0.8833, 0.4598, 0.9069], ["O", 0.8764, 0.6499, 0.3581], ["O", 0.3945, 0.7698, 0.5571], ["P", 0.426, 0.5119, 0.6957], ["Mg", 0.908, 0.5064, 0.4739], ["P", 0.3369, 0.4807, 0.109], ["O", 0.808, 0.217, 0.8547], ["P", 0.7481, 0.0776, 0.0932], ["O", 0.5006, 0.5832, 0.7925], ["O", 0.5998, 0.4083, 0.8961], ["O", 0.8123, 0.1132, 0.2006], ["O", 0.0844, 0.5503, 0.8899], ["Mg", 0.9615, 0.7791, 0.05], ["Mg", 0.8158, 0.5698, 0.0453], ["O", 0.6259, 0.3249, 0.2624], ["Mg", 0.2503, 0.6564, 0.2722], ["O", 0.319, 0.2391, 0.5371], ["O", 0.7316, 0.8955, 0.3518], ["O", 0.4885, 0.9364, 0.4229], ["O", 0.7201, 0.5599, 0.7791], ["O", 0.277, 0.5512, 0.4188], ["O", 0.4144, 0.3855, 0.7438], ["O", 0.6931, 0.7453, 0.1823], ["O", 0.3044, 0.5708, 0.7003], ["O", 0.7769, 0.462, 0.1803], ["Mg", 0.6293, 0.1985, 0.8726], ["Mg", 0.7848, 0.3798, 0.7727], ["Mg", 0.1555, 0.9522, 0.4616], ["P", 0.0357, 0.3368, 0.6473], ["O", 0.1898, 0.9562, 0.8069], ["O", 0.211, 0.505, 0.1565], ["Mg", 0.5114, 0.2875, 0.6203], ["P", 0.601, 0.9218, 0.7482], ["O", 0.0103, 0.4869, 0.3143], ["Mg", 0.1872, 0.5869, 0.5628], ["O", 0.4373, 0.3717, 0.3768], ["Mg", 0.0846, 0.3817, 0.1867], ["O", 0.4655, 0.7246, 0.3478], ["O", 0.6095, 0.0309, 0.8293], ["O", 0.6124, 0.541, 0.3156], ["Mg", 0.422, 0.0624, 0.8307], ["P", 0.7521, 0.8573, 0.2222], ["O", 0.8858, 0.8558, 0.199], ["Mg", 0.1105, 0.1065, 0.7691], ["O", 0.0361, 0.1797, 0.248], ["O", 0.0501, 0.3665, 0.0166], ["P", 0.3242, 0.1383, 0.6269], ["O", 0.4106, 0.562, 0.1859], ["O", 0.466, 0.9015, 0.7483], ["O", 0.4124, 0.9803, 0.1573], ["O", 0.7935, 0.1092, 0.4788], ["P", 0.4132, 0.8212, 0.4319], ["O", 0.0472, 0.2054, 0.6331], ["O", 0.0796, 0.7044, 0.3021], ["O", 0.7681, 0.4095, 0.4073], ["Mg", 0.5422, 0.6671, 0.191], ["O", 0.4937, 0.8, 0.0559], ["P", 0.983, 0.6149, 0.2736], ["Mg", 0.9122, 0.0935, 0.3405], ["O", 0.5782, 0.2217, 0.4576], ["O", 0.9795, 0.7399, 0.7617], ["O", 0.6631, 0.8174, 0.8114], ["P", 0.613, 0.5392, 0.8656], ["O", 0.2358, 0.1509, 0.1374], ["O", 0.8993, 0.8076, 0.571], ["O", 0.6527, 0.1548, 0.0511], ["O", 0.0097, 0.1397, 0.906], ["P", 0.0168, 0.4372, 0.909]]}, "run_times": ["r²SCAN and HSE06 on the channel's crystal in our DFT code (8 atoms): 26 s on 16 vCPUs (Intel Xeon).", "melt, quench and vibrations of the glass with PET-MAD, 6 runs (117 atoms): 2,552 to 2,746 s each on 4 vCPUs (AMD EPYC).", "r²SCAN relaxation of the glass in our DFT code, 6 runs (117 atoms): 123 to 1,277 s each on 16 vCPUs (AMD EPYC, Intel Xeon).", "levels of the glass in our DFT code, once with HSE06 and twice with dielectric-dependent PBE0, 6 runs (117 atoms): 252 to 378 s each on 16 vCPUs (AMD EPYC, Intel Xeon).", "melt and quench of the insulator on the channel with PET-MAD, 10 runs (234 atoms): 1,162 to 1,395 s each on 16 vCPUs (AMD EPYC, Intel Xeon).", "r²SCAN relaxation of the stack in our DFT code, 10 runs (234 atoms): 150 to 381 s each on 16 vCPUs (Intel Xeon)."]}